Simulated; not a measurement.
{"formula": "Al2Te5", "space_group": "C2/m", "property": "lattice thermal conductivity", "of": {"temperature_K": 600}, "method": {"name": "the phonons' Boltzmann equation with three-phonon, four-phonon and isotope scattering, and wave-like tunnelling between branches, on forces from r²SCAN+rVV10", "program": "The DFT code, phono3py 4.13 and FourPhonon 1.3, with our own scripts for the force constants", "known_error": "In our test of r²SCAN+rVV10 near 300 K on 14 crystals of layers or chains, and none of molecules, it was typically a factor of 1.4 from the measured value, and mostly too high."}, "notes": ["The conductivity is a mean over directions, for the perfect lattice as it is at 0 K, whether or not that survives to this temperature.", "The force constants were fitted to the forces in 206 randomly displaced supercells, with Born charges found by perturbation theory with r²SCAN.", "Across weak bonds the value is the least sure: in three layered crystals, other random supercells moved it by 11 to 24%, and the ratio of the best direction to the worst by up to 37%.", "The strongest bonds set the cubic forces' share, which says little of a loosely held atom.", "The carriers' medians are weighted by the heat that each mode carries, and that of the free path needn't be the product of the other two. These medians follow whichever modes still carry the heat, so more scattering can raise them.", "The carriers' speed along a direction is only its part that way, and the figures that name no direction are of the mean.", "Branches are counted from the lowest at each wavevector.", "The phonons' mesh has 1,710 wavevectors, and a listed mode's share of the heat is that of all its equivalent wavevectors together. The modes nearest Γ also stand for the longer waves that the mesh misses, so their shares, and those of the lowest frequencies, depend on the mesh. The four-phonon rates are sampled at random, so the lifetime and share of a mode that is scattered mostly that way can be far off.", "Tunnelling between branches is in the conductivity, and is left out of the shares of the heat and of the medians.", "The grains' walls are taken to scatter every phonon. The values by axis within one grain have the bulk crystal's tunnelling.", "An element's sites are numbered in the order in which the structure lists them.", "Wavevectors q are in the reciprocal axes of the conventional cell.", "The values leave out spin–orbit coupling.", "The remaining notes are on the crystal's structure and ground state.", "Without spin–orbit coupling, a narrow gap in r²SCAN+rVV10 of a compound of Sb, Te, Hg or Tl can be too wide as well as too narrow."], "caution": "Some of these results are doubtful; see the notes after them.", "values": {"conductivity_W_per_m_K": 1.5, "conductivity_by_axis_W_per_m_K": {"a": 0.38, "b": 3.1, "c": 0.6}, "principal_conductivities_W_per_m_K": [0.37, 0.85, 3.1], "isotopically_pure_conductivity_W_per_m_K": 1.5, "conductivity_in_100_nm_grains_W_per_m_K": 1.2, "conductivity_by_axis_within_one_100_nm_grain_W_per_m_K": {"a": 0.29, "b": 2.7, "c": 0.46}, "frequency_below_which_heat_is_carried_in_100_nm_grains_cm-1": {"50%": 45, "90%": 119}, "percent_of_heat_by_the_lowest_three_branches_in_100_nm_grains": 55, "lattice_thermal_diffusivity_mm2_per_s": 1.2, "isochoric_heat_capacity_MJ_per_m3_K": 1.26, "heat_carriers": {"median_free_path_nm": 9.8, "median_speed_km_per_s": 1.5, "median_lifetime_ps": 7.2, "percent_of_heat_capacity_that_carries_half_the_heat": 3.7}, "heat_carriers_along_the_best_direction": {"median_speed_km_per_s": 1.4, "median_lifetime_ps": 6.2, "percent_of_heat_capacity_that_carries_half_the_heat": 4.1}, "heat_carriers_along_the_worst_direction": {"median_speed_km_per_s": 0.84, "median_lifetime_ps": 18, "percent_of_heat_capacity_that_carries_half_the_heat": 0.31}, "frequency_below_which_heat_is_carried_cm-1": {"50%": 37, "90%": 103}, "percent_of_heat_by_frequency_cm-1": {"0 to 25": 32, "25 to 50": 31, "50 to 75": 16, "75 to 100": 11, "100 to 125": 3, "125 to 150": 2, "150 to 175": 0, "175 to 200": 0, "200 to 225": 0, "225 to 250": 0, "over 250": 5}, "percent_of_heat_by_branch": {"1": 15, "2": 22, "3": 24, "4": 6, "5": 6, "6": 4, "7 to 21": 21}, "modes_that_carry_the_most_heat": [{"branch": 3, "at": "q = (0, 1/19, 1/9)", "equivalent_wavevectors": 4, "frequency_cm-1": 20, "speed_km_per_s": 3.3, "lifetime_ps": 32, "percent_of_heat": 1.8}, {"branch": 3, "at": "q = (0, 1/19, 0)", "equivalent_wavevectors": 2, "frequency_cm-1": 16, "speed_km_per_s": 3.7, "lifetime_ps": 46, "percent_of_heat": 1.7}, {"branch": 3, "at": "q = (1/5, 1/19, 0)", "equivalent_wavevectors": 4, "frequency_cm-1": 20, "speed_km_per_s": 3.0, "lifetime_ps": 30, "percent_of_heat": 1.4}, {"branch": 3, "at": "q = (1/5, 1/19, −1/9)", "equivalent_wavevectors": 4, "frequency_cm-1": 19, "speed_km_per_s": 3.2, "lifetime_ps": 24, "percent_of_heat": 1.3}, {"branch": 2, "at": "q = (0, 0, 1/9)", "equivalent_wavevectors": 2, "frequency_cm-1": 9, "speed_km_per_s": 2.0, "lifetime_ps": 100, "percent_of_heat": 1.2}, {"branch": 3, "at": "q = (0, 0, 1/9)", "equivalent_wavevectors": 2, "frequency_cm-1": 12, "speed_km_per_s": 2.7, "lifetime_ps": 52, "percent_of_heat": 1.1}, {"branch": 3, "at": "q = (1/5, 0, −1/9)", "equivalent_wavevectors": 2, "frequency_cm-1": 11, "speed_km_per_s": 2.1, "lifetime_ps": 60, "percent_of_heat": 0.9}, {"branch": 3, "at": "q = (1/5, 1/19, −2/9)", "equivalent_wavevectors": 4, "frequency_cm-1": 24, "speed_km_per_s": 3.0, "lifetime_ps": 20, "percent_of_heat": 0.8}], "heat_capacity_weighted_anharmonic_linewidth_percent_of_frequency": 4.5, "cubic_forces_at_classical_thermal_displacements_percent_of_harmonic": 26, "four_phonon_percent_of_heat_carrying_phonons_scattering": 19, "tunnelling_percent_of_conductivity": 6}, "structure": {"cell": {"a": 13.705, "b": 4.168, "c": 9.945, "beta": 126.79}, "sites": [["Al", "4i", 0.3726, 0, 0.5972], ["Te", "2a", 0, 0, 0], ["Te", "4i", 0.182, 0, 0.607], ["Te", "4i", 0.4116, 0, 0.1242]], "relaxed_in": "r²SCAN+rVV10", "starting_structure": "a calculated one from the Materials Project"}, "ground_state": {"method": "r²SCAN+rVV10", "program": "dft", "energy_above_hull_meV_per_atom": 0, "magnetic_order": "none"}, "notes_on_the_results": {"notes": ["The direction of the lowest principal value lies 10° from a.", "The conductivity would be 31% higher without four-phonon scattering, and 6% lower in the relaxation-time approximation.", "Our own correction for the longest sound waves, which phono3py's mesh samples poorly, gives 7% of the conductivity.", "Tunnelling isn't calculated again for the mean values without four-phonon scattering, with one isotope of each element and in grains, but is held at 0.09 W/(m K).", "By the fitted force constants, the lowest optical mode at Γ is 47 cm⁻¹, moving the atoms mostly along b, with 92% of its kinetic energy on Te (41% on Te2 and 41% on Te1); and the lowest mode of the waves that double the cell, at q = (1, 0, 1/2), is 19 cm⁻¹, moving the atoms mostly along b, with 92% of its kinetic energy on Te (38% on Te2 and 32% on Te1). Under 40 cm⁻¹ the fit can be off by tens of cm⁻¹, and can hide a weak instability.", "At 600 K its phonons are strongly damped. Heat then also shifts their frequencies, which is left out, and can change the value by a third or more.", "A separate calculation of its harmonic spectrum, by frozen waves, found no imaginary mode at its own wavevectors."]}, "run_times": {"this_property": ["Drawing of randomly displaced supercells: 1 s on 4 vCPUs (AMD EPYC).", "r²SCAN+rVV10 single point, 134 runs: from 6 s (35 atoms, 6 k-points) to 20 s (35 atoms, 2×2×2 k-mesh) on 16 vCPUs (AMD EPYC), summing to 24 min.", "r²SCAN+rVV10 single point, 76 runs: from 12 s (21 atoms, 2×2×2 k-mesh) to 30 s (35 atoms, 4 k-points) on 4 vCPUs (AMD EPYC), summing to 23 min.", "r²SCAN DFPT permittivity and Born charges with their ground state (7 atoms, 81 k-points, 192-point k-mesh for the density and further k-points of its own for the field's response): 43 s on 16 vCPUs (AMD EPYC).", "phono3py and FourPhonon, phonon Boltzmann transport with three-phonon scattering and randomly sampled four-phonon processes, after a fit of force constants to given forces (7 atoms, 1,710 three-phonon q-points): 6.5 min on 16 vCPUs (AMD EPYC).", "Together these used 9.8 vCPU-hours."]}}